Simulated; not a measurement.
{"formula": "CaHfS3", "space_group": "Pnma", "property": "surface energy and band edges", "of": {"face": "(0 1 0)", "terminations": ["S, with Hf at 0.59 Å beneath it as cut", "CaS, with S at 1.80 Å beneath it as cut"]}, "method": {"name": "r²SCAN on a slab, with HSE06 for the band edges that are marked so", "program": "dft", "known_error": "In our tests on ten faces, ionisation energies were on average 0.4 eV off in HSE06 and 0.8 in r²SCAN, and up to 1.1 and 1.7 too low (MgO), and seven faces' affinities 0.3 and 0.4 eV off on average, and up to 0.9 and 1.2; the surface energy is untested."}, "notes": ["The band edges are the crystal's own, and leave out the face's states in the gap, which either side may hold.", "The cut breaks 8.7 Ca–S (2.85 to 3.00 Å) and 4.4 Hf–S (2.53 Å) bonds per nm², besides 4.4 Ca–S (3.37 Å) contacts, for the two new faces together.", "The slab's two sides differ, so its energy and stress are their means, and any pair of numbers is in the order of the terminations.", "The slab is bare and stoichiometric. A learned potential (PET-OMat) chose its cut and starting positions, from which r²SCAN relaxed it, with its middle held. A reconstruction may have been missed.", "The values leave out spin–orbit coupling.", "The remaining notes are on the crystal's structure and ground state.", "The gap in r²SCAN is typically 20 to 30% too narrow, by our tests."], "structure": {"cell": {"a": 6.999, "b": 9.562, "c": 6.533}, "sites": [["Ca", "4c", 0.0908, 0.25, 0.4681], ["Hf", "4a", 0, 0, 0], ["S", "4c", 0.4672, 0.25, 0.622], ["S", "8d", 0.1911, 0.5616, 0.6841]], "relaxed_in": "r²SCAN", "starting_structure": "a calculated one from the Materials Project", "slab": {"atoms": 60, "thickness_A": 28.7, "surface_cell": {"a": 6.53, "b": 7.0, "gamma": 90.0}}}, "values": {"mean_surface_energy_J_per_m2": 0.67, "ionisation_energy_eV": [6.5, 4.91], "electron_affinity_eV": [4.67, 3.08], "ionisation_energy_hse06_eV": [6.8, 5.25], "electron_affinity_hse06_eV": [4.46, 2.91], "filled_surface_states_above_valence_top_eV": 0.34, "mean_tensile_surface_stress_averaged_over_directions_N_per_m": 0.2, "outer_atoms_move_out_from_slab_middle_A": [{"S": 0.03}, {"Ca": -0.46, "S": 0.04}]}, "ground_state": {"method": "r²SCAN", "program": "dft", "energy_above_hull_meV_per_atom": 30, "magnetic_order": "none"}, "run_times": {"this_property": ["The learned potential PET-OMat, first guess at the structure, which DFT may not use (20 atoms): 6 s on 4 vCPUs (AMD EPYC).", "The learned potential PET-OMat, screening and relaxations of candidate slabs, 3 runs (at most 128 atoms): from 40 s (1 face) to 6.0 min (14 faces) on 16 vCPUs, summing to 7.9 min.", "r²SCAN single point, 7 runs (cell with vacuum): from 21 s (40 atoms, 12 k-points) to 41 s (60 atoms, 12 k-points) on 16 vCPUs (AMD EPYC), summing to 3.6 min.", "r²SCAN single point, 6 runs: from 13 s (20 atoms, 36 k-points) to 39 s (40 atoms, 4 k-points, cell with vacuum) on 4 vCPUs (AMD EPYC), summing to 2.6 min.", "r²SCAN relaxation in a fixed cell, 6 runs (cell with vacuum): from 15 s (40 atoms, 6 k-points, 4 steps) to 39 s (60 atoms, 6 k-points, 7 steps) on 16 vCPUs (AMD EPYC), summing to 2.9 min.", "r²SCAN single point with band energies, 3 runs (60 atoms, cell with vacuum): from 80 s (9 k-points, bands at 14 k-points) to 1.9 min (12 k-points, bands at 16 k-points) on 16 vCPUs (AMD EPYC), summing to 5.0 min.", "r²SCAN single point with band energies, 2 runs (20 atoms, 24 k-points, bands at 1 k-point): 16 to 17 s each on 4 vCPUs (AMD EPYC).", "HSE06 single point with band energies (20 atoms, 24 k-points, bands at 4 k-points): 38 s on 16 vCPUs (AMD EPYC).", "HSE06 single point, 3 runs (40 atoms, 4 k-points, cell with vacuum): 50 to 76 s each on 16 vCPUs (AMD EPYC), summing to 3.2 min.", "Together these used 6.4 vCPU-hours.", "These runs were for 3 cuts of its faces together."]}}